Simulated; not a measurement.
{"formula": "Ta4CrSi3", "space_group": "I4/mcm", "property": "electric field gradients and quadrupole couplings", "method": {"name": "r²SCAN", "program": "dft", "known_error": "In our tests on 74 crystals, none a known magnet or with a U, 83 quadrupole couplings lay typically 10% from the measured ones, but small ones can be far off, and in four salts with nearly degenerate d orbitals Fe's Mössbauer splittings were mostly 1.6 to 3 times too large."}, "notes": ["The gradients are for atoms at rest. Vzz is the tensor's principal value of largest size. A coupling is the size of eQVzz/h, for the isotope's tabulated quadrupole moment Q (Stone, IAEA, INDC(NDS)-0833, 2021). A site's number counts its element's sites in the structure's order.", "Spin–orbit coupling is left out, which can move the gradients at and beside Ta. In our tests it moved some heavy elements' by next to nothing, and Bi's in Bi₂Se₃ by over half.", "The gradients are those of the magnetic state, whose order, uneven filling of the orbitals or slight distortion can give a site a gradient or an asymmetry that the structure's symmetry forbids. Where it makes a site's atoms differ, the largest is given. An NQR line leaves out the hyperfine field of that order, which would split it.", "The remaining notes are on the crystal's structure and ground state.", "r²SCAN puts the magnetic metals Cr, Fe and Co too low in energy beside many of their compounds, so one that has been made can seem unstable, most of all where that element is among its competing phases.", "r²SCAN can give a metal moments that are too large, or that the real one lacks, and can choose the wrong order."], "caution": "Some of these results are doubtful; see the notes after them.", "values": {"sites": {"Ta": {"Vzz_1e21_V_per_m2": 9.05, "asymmetry": 0.59, "isotope": "181Ta", "quadrupole_coupling_size_MHz": 694, "highest_NQR_line_MHz": 143}, "Cr": {"Vzz_1e21_V_per_m2": -2.79, "asymmetry": 0.0, "Vzz_axis": "along c (towards a neighbouring Cr)", "isotope": "53Cr", "quadrupole_coupling_size_MHz": 10.1, "highest_NQR_line_MHz": 5.07}, "Si1": {"Vzz_1e21_V_per_m2": 3.49, "asymmetry": 0.0}, "Si2": {"Vzz_1e21_V_per_m2": 2.69, "asymmetry": 0.26}}}, "structure": {"cell": {"a": 9.91, "c": 4.92}, "sites": [["Ta", "16k", 0.08, 0.2183, 0], ["Cr", "4b", 0, 0.5, 0.25], ["Si", "4a", 0, 0, 0.25], ["Si", "8h", 0.1576, 0.6576, 0]], "relaxed_in": "r²SCAN", "starting_structure": "a guess, made by putting other elements into a known structure and scaling its cell"}, "ground_state": {"method": "r²SCAN", "program": "dft", "energy_above_hull_meV_per_atom": 22, "magnetic_order": "antiferromagnetic"}, "notes_on_the_results": {"notes": ["By Löwdin's projections, Cr's d orbitals hold 5.11 electrons, and dxy + dx²−y² − (dxz + dyz)/2 − dz² is 0.00, with z along the axis of Vzz. These counts move charge from anions to cations, so they compare only between sites with like neighbours, and to about 0.03 electron. A positive imbalance makes Vzz more positive, but uneven p orbitals, which aren't counted, often outweigh it.", "At Ta, Si1 and Si2, a coarser mesh of k-points may change the gradient by up to a quarter, or by 0.04 × 10²¹ V/m² where it is small."]}, "run_times": {"this_property": ["r²SCAN single point with electric field gradients, 2 runs (32 atoms, spin-polarised): 53 s (108 k-points) and 83 s (216 k-points) on 16 vCPUs (AMD EPYC).", "r²SCAN single point (32 atoms, 180 k-points, spin-polarised): 98 s on 16 vCPUs (AMD EPYC).", "Together these used 62 vCPU-minutes."]}}